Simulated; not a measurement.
{"formula": "Ca4BiS2", "space_group": "Cmcm", "property": "band gap", "method": {"name": "HSE06, without phonons or spin–orbit coupling, but for the values that name the coupling", "program": "dft", "known_error": "We have no test on such magnets, and in our tests on 44 magnetic insulators of 3d metals HSE06 missed the measured gap by 0.7 eV on average."}, "notes": ["Whether the gap is direct is judged in the zone of the magnetic cell, which is twice as large as the crystal's primitive cell and folds its bands.", "That is with the moments along c, and is only an estimate, since a magnet's band edges may be other states in the two methods.", "The remaining notes are on the crystal's structure and ground state.", "r²SCAN+rVV10 can choose the wrong magnetic order, or give one to a crystal that really has none."], "caution": "The crystal's structure or ground state is in some doubt; see the notes after the results.", "values": {"band_gap_eV": 0.66, "gap_type": "indirect", "least_direct_gap_eV": 0.88, "band_gap_with_spin_orbit_eV": 0.57}, "structure": {"cell": {"a": 4.236, "b": 13.326, "c": 13.654}, "sites": [["Ca", "4a", 0, 0, 0], ["Ca", "4c", 0, 0.4337, 0.25], ["Ca", "8f", 0, 0.2661, 0.6199], ["Bi", "4c", 0, 0.1096, 0.25], ["S", "8f", 0, 0.367, 0.0554]], "relaxed_in": "r²SCAN+rVV10", "starting_structure": "a calculated one from the Alexandria database"}, "ground_state": {"method": "r²SCAN+rVV10", "program": "dft", "energy_above_hull_meV_per_atom": 78, "band_gap_eV": 0.41, "band_gap_with_spin_orbit_eV": 0.32, "magnetic_order": "antiferromagnetic"}, "notes_on_the_results": {"notes": ["The gap with spin–orbit coupling is HSE06's, less the 0.09 eV that the coupling takes from the gap in r²SCAN+rVV10 on this structure.", "The coupling changes the ground state's gap by at most a third, and on average narrows its direct gaps by under a third of the least one, so the bands are taken not to be inverted by it.", "The remaining notes are on the crystal's structure and ground state.", "The ground state's band edges weren't searched for again with spin–orbit coupling, so its gap with that may be too wide."]}, "run_times": {"this_property": ["HSE06 single point with band energies (28 atoms, 12 k-points, bands at 6 k-points, spin-polarised): 91 s on 32 vCPUs (Intel Xeon)."]}}